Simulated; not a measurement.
{"formula": "V2O(PO4)2", "space_group": "Pnma", "property": "Bader charges", "method": {"name": "r²SCAN+U (U = 1 eV on V), with Bader's analysis of the density", "program": "our DFT code", "known_error": "In our tests on over 100 crystals, our DFT code's and VASP's mean charges of an element differed by 0.01 e in the median, and by about 0.3 e at most, in perchlorates, where our DFT code's match a calculation with all the electrons."}, "notes": ["Sites are numbered by element in the order of the structure's list, and are given only where an element's atoms differ by 0.05 e or more.", "A Bader charge is not an oxidation state: in a salt it's usually smaller, and in an alloy it also counts how the atoms share the space.", "Our own script averages the atoms' charges, and gives any maximum of the density on a bond between two like atoms of a non-metal or metalloid to those atoms.", "The remaining notes are on the crystal's structure and ground state.", "r²SCAN+U can choose the wrong magnetic order, or give one to a crystal that really has none.", "A U can give moments to a compound with one d electron that really has none, as it does the metal SrVO₃, and VO₂, whose ions really pair."], "caution": "The crystal's structure or ground state is in some doubt; see the notes after the results.", "structure": {"cell": {"a": 13.864, "b": 6.162, "c": 7.637}, "sites": [["V", "4a", 0, 0, 0], ["V", "4c", 0.1284, 0.25, 0.3483], ["P", "4c", 0.3084, 0.25, 0.405], ["P", "4c", 0.4404, 0.25, 0.8548], ["O", "4c", 0.0127, 0.25, 0.5011], ["O", "4c", 0.0437, 0.25, 0.1379], ["O", "4c", 0.224, 0.25, 0.536], ["O", "4c", 0.252, 0.25, 0.2303], ["O", "4c", 0.4899, 0.25, 0.6685], ["O", "8d", 0.1241, 0.5498, 0.3542], ["O", "8d", 0.1266, 0.5492, 0.9264]], "relaxed_in": "r²SCAN+U (U = 1 eV on V)", "starting_structure": "a calculated one from the Alexandria database"}, "values": {"mean_charges_e": {"V": 2.28, "P": 3.89, "O": -1.37}, "charges_of_unlike_sites_e": {"V1": 2.26, "V2": 2.31, "O1": -1.49, "O2": -1.12, "O3": -1.37, "O4": -1.36, "O5": -1.43, "O6": -1.4, "O7": -1.39}, "mean_basin_volumes_Å3": {"V": 7.0, "P": 2.8, "O": 15.5}}, "ground_state": {"method": "r²SCAN+U", "program": "our DFT code", "energy_above_hull_meV_per_atom": 64, "magnetic_order": "ferromagnetic"}, "notes_on_the_results": {"notes": ["The basins leave out 2% of the cell, where the density is under 0.001 electrons per bohr³.", "The remaining notes are on the crystal's structure and ground state.", "Another structure of this formula, one from the Materials Project in space group Pbcn, lies 57 meV per atom below the crystal."]}, "run_times": {"this_property": ["Our DFT code, r²SCAN+U single point with Bader charges (52 atoms, 64 k-points, spin-polarised): 2.7 min on 16 vCPUs (Intel Xeon)."]}}